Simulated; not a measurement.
{"formula": "La3SbO7", "space_group": "P-1", "property": "orbital make-up of the electronic states", "method": {"name": "r²SCAN, with Löwdin's projections of the states", "program": "our DFT code", "known_error": "In our tests on 61 crystals, our DFT code and VASP agreed within 0.05 eV on a centre and 1 point on a share nine times in ten, but another choice of orbitals often changes a share by 10 to 60% of itself, and typically moves a centre by 0.1 eV, or by 0.3 for an early metal's d and 0.7 for a metal's p."}, "notes": ["Our DFT code projects the states on free atoms' orbitals, made orthogonal by Löwdin's method, and our own script averages over energy, so counts and shares are approximate.", "A shell's centre is the mean energy of the middle 80% of its filled states, over all its element's atoms, and its marks are the means around their 10% and 90% points. Its count includes its share of the bonds, so a formally empty shell has one too.", "What a shell has below the lowest energy that is counted, as in the 2s bands of N, O and F, is left out, so its count can be short.", "Energies are from the valence-band top, and states are counted down to −12 eV, or −17 for Sb 5s. A shell may have gaps between its marks, so its centre is a mean and needn't be a level. Weight in a distant band can pull a mark far out, and the centre too.", "The shares of the highest filled and the lowest empty state are means over any states that are degenerate with them. Those within 0.3 eV can differ, since a flatter band nearby can outweigh that state.", "The rest of the states lies in shells that aren't named, such as most elements' outer s, or in no orbital, as between the atoms. Most metals' empty p shells aren't projected on, so their neighbours' counts and shares take in part of that weight.", "The d shell of La is wide enough to take in part of the neighbours' states, so its weight in the filled states can be too high.", "The f shell of La is empty in the free atom, so its count is mixed in from other states, and its weight in the filled states depends much on the projection.", "r²SCAN puts the empty f levels of La too low, so their share of the lowest empty states can be too high.", "These states are calculated without spin–orbit coupling, which would split Sb 5p.", "The remaining notes are on the crystal's structure and ground state.", "The gap in r²SCAN is typically 20 to 30% too narrow, by our tests."], "structure": {"cell": {"a": 6.716, "b": 6.735, "c": 7.866, "alpha": 73.1, "beta": 89.93, "gamma": 82.54}, "sites": [["La", "2i", 0.2527, 0.484, 0.3815], ["La", "2i", 0.2583, 0.4741, 0.8801], ["La", "2i", 0.4622, 0.9958, 0.2522], ["Sb", "1a", 0, 0, 0], ["Sb", "1b", 0, 0, 0.5], ["O", "2i", 0.0738, 0.6861, 0.602], ["O", "2i", 0.0756, 0.6904, 0.0525], ["O", "2i", 0.0799, 0.9506, 0.263], ["O", "2i", 0.2775, 0.0616, 0.5136], ["O", "2i", 0.2793, 0.0614, 0.9566], ["O", "2i", 0.4346, 0.3594, 0.1646], ["O", "2i", 0.4469, 0.3659, 0.6551]], "relaxed_in": "r²SCAN", "starting_structure": "a guess, made by putting other elements into another crystal's structure, and relaxing or resizing it with learned potentials"}, "values": {"filled_shells": {"La 5d": {"electrons_per_atom": 1.1, "centre_eV": -1.91, "lower_mark_eV": -3.5, "upper_mark_eV": -0.8}, "La 4f": {"electrons_per_atom": 0.2, "centre_eV": -0.97, "lower_mark_eV": -2.6, "upper_mark_eV": -0.2}, "Sb 5s": {"electrons_per_atom": 0.7, "centre_eV": -7.35, "lower_mark_eV": -9.3, "upper_mark_eV": -5.6}, "Sb 5p": {"electrons_per_atom": 1.1, "centre_eV": -3.97, "lower_mark_eV": -5.4, "upper_mark_eV": -2.8}, "O 2p": {"electrons_per_atom": 4.9, "centre_eV": -1.53, "lower_mark_eV": -3.7, "upper_mark_eV": -0.4}}, "shares_within_0.3_eV_of_the_valence_band_top_percent": {"O 2p": 90, "La 4f": 4, "La 5d": 2, "the rest": 4}, "shares_within_0.3_eV_of_the_conduction_band_bottom_percent": {"Sb 5s": 30, "O 2p": 25, "La 5d": 19, "La 4f": 11, "Sb 5p": 1, "the rest": 15}, "shares_of_the_highest_filled_state_percent": {"O 2p": 90, "La 4f": 4, "La 5d": 1, "the rest": 5}, "shares_of_the_lowest_empty_state_percent": {"Sb 5s": 29, "O 2p": 26, "La 4f": 7, "La 5d": 5, "the rest": 33}}, "ground_state": {"method": "r²SCAN", "program": "our DFT code", "energy_above_hull_meV_per_atom": 16, "magnetic_order": "none"}, "notes_on_the_results": {"notes": ["The remaining notes are on the crystal's structure and ground state.", "The crystal lies 16 meV per atom above another structure of this formula, one from the Materials Project in space group Cmcm."]}, "run_times": {"this_property": ["Our DFT code, r²SCAN single point with density of states (22 atoms, 4×4×4 k-mesh, 648-point k-mesh for the density of states): 69 s on 16 vCPUs (AMD EPYC)."]}}